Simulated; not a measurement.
{"formula": "Ta4CrRu3", "space_group": "P4/mmm", "property": "Bader charges", "method": {"name": "r²SCAN, with Bader's analysis of the density", "program": "our DFT code", "known_error": "In our tests on over 100 crystals, our DFT code's and VASP's mean charges of an element differed by 0.01 e in the median, and by about 0.3 e at most, in perchlorates, where our DFT code's match a calculation with all the electrons."}, "notes": ["Sites are numbered by element in the order of the structure's list, and are given only where an element's atoms differ by 0.05 e or more.", "A Bader charge is not an oxidation state: in a salt it's usually smaller, and in an alloy it also counts how the atoms share the space.", "Our own script averages the atoms' charges, and gives any maximum of the density on a bond between two like atoms of a non-metal or metalloid to those atoms.", "Electrons between the atoms, as in an electride, count as an atom's unless the density has a maximum there.", "The values leave out spin–orbit coupling.", "The remaining notes are on the crystal's structure and ground state.", "r²SCAN puts the magnetic metals Cr, Fe and Co too low in energy beside many of their compounds, so one that has been made can seem unstable, most of all where that element is among its competing phases.", "The magnetic orders were compared without spin–orbit coupling, which is strong on Ru, and can change which is lowest."], "caution": "The crystal's structure or ground state is in some doubt; see the notes after the results.", "structure": {"cell": {"a": 3.129, "c": 12.614}, "sites": [["Ta", "2g", 0, 0, 0.1171], ["Ta", "2g", 0, 0, 0.3736], ["Cr", "1c", 0.5, 0.5, 0], ["Ru", "1d", 0.5, 0.5, 0.5], ["Ru", "2h", 0.5, 0.5, 0.2492]], "relaxed_in": "r²SCAN", "starting_structure": "a calculated one from the Alexandria database"}, "values": {"mean_charges_e": {"Ta": 0.98, "Cr": -0.22, "Ru": -1.23}, "charges_of_unlike_sites_e": {"Ta1": 0.74, "Ta2": 1.22}, "mean_basin_volumes_Å3": {"Ta": 14.1, "Cr": 12.7, "Ru": 18.1}}, "ground_state": {"method": "r²SCAN", "program": "our DFT code", "energy_above_hull_meV_per_atom": 47, "magnetic_order": "ferromagnetic", "kind_of_order_is_decided_in_this_method": false}, "notes_on_the_results": {"notes": ["The remaining notes are on the crystal's structure and ground state.", "The magnetic order is undecided, since the lowest states are too close to rank with confidence. DFT often gives a metal weak moments that the real one lacks, so this one's may not be real."]}, "run_times": {"this_property": ["Our DFT code, r²SCAN single point with Bader charges (8 atoms, 784 k-points, spin-polarised): 1.9 min on 4 vCPUs (AMD EPYC)."]}}